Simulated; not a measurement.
{"property": "how strain changes a hop's barrier", "host": "diamond", "formula": "C", "defect": "an interstitial Cl", "symbol": "Cl_i", "method": "Plane-wave PAW DFT, in a supercell of 256 sites with one k-point away from Γ, Gaussian smearing of 0.01 eV and no symmetry, at 0 K and without vibrations, dispersion or spin–orbit coupling. The starts are the lowest form and the highest saddle of the lowest path for long-range travel that a search with elastic bands had found in r²SCAN, without strain and with an older build. r²SCAN relaxed the atoms to 0.005 eV/Å without strain, and to 0.01 at each strain of the series. The saddle, to twice those forces, came from a minimum-mode search that tested its curvature and order once but not its ends, and was mostly followed by relaxations across that mode and our own Newton steps along it. HSE06 and PBEsol each moved the atoms again, without strain. Each method has its own lattice and elastic constants, and its cutoff's middle is 450 eV in r²SCAN, 390 eV in HSE06 and 390 eV in PBEsol. Each relaxed cell was searched for lower electronic states. A strained one starts from the unstrained structure and magnetic order, so another form may come lower under strain. Dipoles come from the stress less the perfect supercell's, averaged over the defect's own symmetry. Charged formation energies have Kumagai and Oba's correction, with r²SCAN's static permittivity and its slope in the strain. Their dipoles take the band edge's own slope, in place of the program's estimated offset. A barrier is a plain difference of energies.", "known_error": "This kind missed its check against measurements. The main methods missed five measured migration volumes, all small, by 93% of their mean size on average. Only one was in a host with a gap, germanium, where r²SCAN has the right sign but over twice the size. No saddle's anisotropy was checked. A migration volume can depend on the supercell's size, mostly in oxides and Ge. In r²SCAN a larger supercell changed 13 of 77 migration volumes by over 10% and 0.5 Å³, with a median of 19% among those. Ten of them were among the 32 in oxides, and two among the five in Ge.", "definitions": "Strain and stress are positive in tension. The conventional cell's a lies along x and its b in the plane of x and y, and tensors are listed as xx, yy, zz, yz, xz and xy. The elastic dipole is minus the formation energy's slope in the strain, with the atoms' chemical potentials fixed. The relaxation volume is that energy's slope in the pressure, where 1 Å³ is 6.24 meV/GPa. It's the crystal's change of volume at a fixed number of sites. An atom's listed neighbours are only its nearest, and may leave out bonds that are over about a tenth longer. A charged defect's values depend on where its electrons go, and have the Fermi level tied to the valence band's top unless they name the conduction band. Where a strain splits either edge, dipoles and slopes take its mean. The barrier is the saddle's energy over the lowest form's, which needn't lie beside it, and leaves out the defect's formation. The migration dipole is the saddle's less the mean over the lowest form's orientations, and a positive migration volume means that pressure raises the barrier. Under biaxial strain the crystal is a film on the named plane with a free face, and under uniaxial stress a bar along the named direction with free sides, both by linear elasticity. Slopes are for the printed orientation under each equivalent plane or direction. The series takes at each sign the one that lowers the energy most, as if the defect could turn, and does so for the form and the saddle separately, so it gives the easiest copy of this hop, which needn't be enough for long-range travel. The barrier's slopes hold only while a strain splits the lowest form's orientations by less than kT.", "notes": ["By the search, a change of spin on the way could lower the barrier.", "This charge needn't be the stable one at a given Fermi level.", "In r²SCAN the search for lower electronic states lowered the saddle by 0.38 eV, and the values are for that lower state.", "At a biaxial strain of -2% in r²SCAN, the saddle may have changed its form, as its energy is 152 meV higher than the stresses account for.", "At a biaxial strain of -1% in r²SCAN, the saddle may have changed its form, as its energy is 46 meV higher than the stresses account for.", "At a uniaxial strain of -1% in r²SCAN, the saddle may have changed its form, as its energy is 52 meV higher than the stresses account for."], "host_crystal": {"space_group": "Fd-3m", "a_b_c_Å": {"r²SCAN": [3.56, 3.56, 3.56], "HSE06": [3.545, 3.545, 3.545], "PBEsol": [3.554, 3.554, 3.554]}, "volume_per_atom_Å3": {"r²SCAN": 5.64, "HSE06": 5.57, "PBEsol": 5.61}, "bulk_modulus_GPa": {"r²SCAN": 451, "HSE06": 471, "PBEsol": 451}, "elastic_constants_in_r²SCAN_GPa": {"C11": 1113, "C12": 120, "C44": 588}, "band_gap_eV": {"r²SCAN": 4.36, "HSE06": 5.33, "PBEsol": 4.03}, "gap_under_pressure_meV_per_GPa": {"r²SCAN": 5.1, "HSE06": 5.3, "PBEsol": 5.0}}, "lowest_form": {"charge": -1, "net_spin_μB": 0, "structure_in_r²SCAN": {"point_group_within_0.04_Å": "mm2", "in_words": "One Cl lies between the sites, with 1 C at 1.47 Å and 2 C at 1.68 Å. One C has 2 C at 1.40 Å and 1 Cl at 1.47 Å, and lies 0.66 Å from a site of C, which in the perfect crystal has 4 neighbours at a mean 1.54 Å. The host's other largest moves are C by 0.46 Å and C by 0.46 Å.", "nearest_atoms_Å": ["C -0.73 0.00 0.00", "Cl 0.73 0.00 0.00", "C -1.20 -0.94 -0.94", "C -1.20 0.94 0.94", "C 1.05 1.17 -1.17", "C 1.05 -1.17 1.17"]}, "Bader_charges_and_volumes_in_r²SCAN": "Cl -0.19 e and 8.8 Å³; C +0.09 e and 5.3 Å³", "elastic_dipole_eV": {"r²SCAN": [70.8, 44.3, 44.3, -26.7, 0.0, 0.0], "HSE06": [70.9, 44.3, 44.3, -26.5, 0.0, 0.0], "PBEsol": [67.6, 42.7, 42.7, -25.9, 0.0, 0.0]}, "relaxation_volume_Å3": {"r²SCAN": 18.9, "HSE06": 18.1, "PBEsol": 18.1}, "relaxation_volume_with_the_Fermi_level_at_the_conduction_band_Å3": {"r²SCAN": 18.0, "HSE06": 17.2, "PBEsol": 17.3}}, "saddle": {"charge": -1, "net_spin_μB": 0, "structure_in_r²SCAN": {"point_group_within_0.04_Å": "2", "in_words": "One Cl lies between the sites, with 2 C at 1.52 Å. One C has 2 C at 1.41 to 1.44 Å and 1 Cl at 1.52 Å, and lies 0.58 Å from a site of C, which in the perfect crystal has 4 neighbours at a mean 1.54 Å. The host's other largest moves are C by 0.57 Å, C by 0.39 Å and C by 0.39 Å. The largest moments, in μB, are 0.33 on C, -0.33 on C, 0.22 on C and -0.22 on C.", "nearest_atoms_Å": ["C -0.69 0.09 -0.30", "Cl 0.69 -0.09 0.30", "C -1.20 -0.96 -1.09", "C -1.26 0.91 0.74", "C 0.87 -1.47 0.90", "C 0.92 1.10 -1.26", "C 1.88 0.14 1.86"]}, "Bader_charges_and_volumes_in_r²SCAN": "Cl -0.12 e and 8.9 Å³; C -0.06 e and 5.5 Å³", "elastic_dipole_eV": {"r²SCAN": [64.1, 64.1, 42.3, -11.0, 11.0, 3.2], "HSE06": [64.1, 64.1, 42.8, -11.1, 11.1, 3.2], "PBEsol": [61.4, 61.4, 40.1, -10.6, 10.6, 3.9]}, "relaxation_volume_Å3": {"r²SCAN": 20.2, "HSE06": 19.4, "PBEsol": 19.3}, "relaxation_volume_with_the_Fermi_level_at_the_conduction_band_Å3": {"r²SCAN": 19.4, "HSE06": 18.6, "PBEsol": 18.5}}, "hop": {"largest_moves_between_its_ends": "Cl by (0.1, -0.1, 0.9) Å", "barrier_eV": {"r²SCAN": 2.36, "HSE06": 2.59, "PBEsol": 2.47}, "migration_dipole_eV": {"r²SCAN": [11.0, 11.0, -10.8, -11.0, 11.0, 3.2], "HSE06": [11.0, 11.0, -10.3, -11.1, 11.1, 3.2], "PBEsol": [10.4, 10.4, -10.9, -10.6, 10.6, 3.9]}, "migration_volume_Å3": {"r²SCAN": 1.3, "HSE06": 1.3, "PBEsol": 1.2}, "slopes_of_the_barrier": {"meV_per_%_of_biaxial_strain": {"(0 0 1)": {"r²SCAN": -243, "HSE06": -245, "PBEsol": -237}, "(0 1 0), (1 0 0)": {"r²SCAN": 22, "HSE06": 19, "PBEsol": 32}}, "meV_per_%_of_strain_under_uniaxial_stress": {"[1 1 0]": {"r²SCAN": -152, "HSE06": -154, "PBEsol": -156}, "[1 -1 0]": {"r²SCAN": -87, "HSE06": -89, "PBEsol": -78}, "[1 0 -1], [0 1 1]": {"r²SCAN": 122, "HSE06": 121, "PBEsol": 123}, "[1 0 1], [0 1 -1]": {"r²SCAN": -101, "HSE06": -102, "PBEsol": -91}}}, "classical_rates_with_an_assumed_prefactor_of_1e13_per_s": {"at_400_°C": {"log10_of_hops_per_s": {"r²SCAN": -4.6, "HSE06": -6.4, "PBEsol": -5.5}, "factor_at_1_GPa_of_pressure": {"r²SCAN": 0.87, "HSE06": 0.87, "PBEsol": 0.88}, "range_of_the_methods_in_decades": 1.8}, "at_1000_°C": {"log10_of_hops_per_s": {"r²SCAN": 3.7, "HSE06": 2.7, "PBEsol": 3.2}, "factor_at_1_GPa_of_pressure": {"r²SCAN": 0.93, "HSE06": 0.93, "PBEsol": 0.93}, "range_of_the_methods_in_decades": 0.9}}}, "agreement_of_the_methods": "Each of the defect's volumes and slopes has 3 methods. Of the 11 that aren't close to zero, they agree on every sign, and their range is a median 4% of the largest size.", "series_in_r²SCAN": {"hydrostatic_pressure": {"volume_change_%": [-1.5, 0.0, 1.5], "pressure_GPa": [6.97, 0.0, -6.56], "lowest_form": {"mean_distance_from_Cl_to_its_1_nearest_C_Å": [1.463, 1.468, 1.473]}, "saddle": {"mean_distance_from_Cl_to_its_2_nearest_C_Å": [1.518, 1.522, 1.527]}, "barrier_eV": [2.413, 2.357, 2.301]}, "biaxial_strain_on_(0 0 1)_unless_another_is_named": {"strain_%": [-2.0, -1.0, 0.0, 1.0, 2.0], "stress_GPa": [-26.07, -12.54, 0.0, 11.62, 22.38], "volume_change_per_unit_strain": 1.78, "lowest_form": {"plane": ["(1 0 0)", "(1 0 0)", null, "(0 0 1)", "(0 0 1)"], "mean_distance_from_Cl_to_its_1_nearest_C_Å": [1.462, 1.465, 1.468, 1.475, 1.482]}, "saddle": {"plane": ["(0 1 0)", "(0 1 0)", null, "(0 0 1)", "(0 0 1)"], "mean_distance_from_Cl_to_its_2_nearest_C_Å": [1.525, 1.523, 1.522, 1.53, 1.538]}, "barrier_eV": [2.867, 2.558, 2.357, 2.215, 2.063]}, "uniaxial_stress_along_[1 1 0]_unless_another_is_named": {"strain_%": [-1.0, 0.0, 1.0], "stress_GPa": [-12.3, 0.0, 11.54], "volume_change_per_unit_strain": 0.88, "lowest_form": {"direction": ["[0 1 1]", null, "[0 1 -1]"], "mean_distance_from_Cl_to_its_1_nearest_C_Å": [1.466, 1.468, 1.469]}, "saddle": {"direction": ["[1 0 -1]", null, "[1 1 0]"], "mean_distance_from_Cl_to_its_2_nearest_C_Å": [1.528, 1.522, 1.528]}, "barrier_eV": [2.632, 2.357, 2.356]}}, "run_times": ["r²SCAN relaxation and search for lower states of the perfect supercell, in the DFT code (256 atoms): 114 s on 8 vCPUs (AMD EPYC).", "r²SCAN relaxation and search for lower states, in the DFT code (257 atoms): 150 s on 8 vCPUs (AMD EPYC).", "r²SCAN relaxations and searches for lower states under strain of the perfect supercell, in the DFT code, 8 runs (256 atoms): 117 to 241 s each on 8 vCPUs (AMD EPYC).", "r²SCAN relaxations and searches for lower states under strain, in the DFT code (257 atoms): 1,062 s on 8 vCPUs (AMD EPYC).", "r²SCAN saddle search and search for lower states, in the DFT code (257 atoms): 1,219 s on 8 vCPUs (AMD EPYC).", "r²SCAN saddle searches and searches for lower states under strain, in the DFT code (257 atoms): 9,779 s on 8 vCPUs (Intel Xeon).", "HSE06 relaxation and search for lower states of the perfect supercell, in the DFT code (256 atoms): 571 s on 8 vCPUs (AMD EPYC).", "HSE06 relaxation and search for lower states, in the DFT code (257 atoms): 22 s on one H200.", "HSE06 saddle search and search for lower states, in the DFT code (257 atoms): 28 s on one H200.", "PBEsol relaxation and search for lower states of the perfect supercell, in the DFT code (256 atoms): 39 s on 8 vCPUs (AMD EPYC).", "PBEsol relaxation and search for lower states, in the DFT code (257 atoms): 64 s on 8 vCPUs (AMD EPYC).", "PBEsol saddle search and search for lower states, in the DFT code (257 atoms): 217 s on 8 vCPUs (AMD EPYC)."]}